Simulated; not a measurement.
{"formula": "FePdAl2", "space_group": "P4/mmm", "property": "magnetic moments under pressure", "method": {"name": "r²SCAN, from cells of slightly less and more volume with the shape and atoms relaxed, at 0 K", "program": "dft", "known_error": "In our tests of r²SCAN on three strongly magnetic metals, the net moment's fall with pressure was within 12% of the measured one in two of them, but three times too small in YFe₂, and in 29 crystals whose d ln m/d ln V was 1 or more, another meta-GGA found no magnetic order in half, and typically differed by a factor of two in the rest."}, "notes": ["The remaining notes are on the crystal's structure and ground state.", "r²SCAN puts the magnetic metals Cr, Fe and Co too low in energy beside many of their compounds, so one that has been made can seem unstable, most of all where that element is among its competing phases.", "r²SCAN can give a metal moments that are too large, or that the real one lacks, and can choose the wrong order."], "caution": "The crystal's structure or ground state is in some doubt; see the notes after the results.", "values": {"log_moment_slope_with_log_volume": 4.01, "hydrostatic_bulk_modulus_GPa": 146}, "structure": {"cell": {"a": 2.936, "c": 6.029}, "sites": [["Fe", "1a", 0, 0, 0], ["Pd", "1b", 0, 0, 0.5], ["Al", "2h", 0.5, 0.5, 0.2244]], "relaxed_in": "r²SCAN", "starting_structure": "a calculated one from the Open Quantum Materials Database"}, "ground_state": {"method": "r²SCAN", "program": "dft", "energy_above_hull_meV_per_atom": 10, "magnetic_order": "antiferromagnetic"}, "notes_on_the_results": {"notes": ["With 2% less and more volume (steps of 0.02 in ln V), and the shape and atoms relaxed, in the same magnetic order, the pressure changes by +3.06 and −2.79 GPa, which is a bulk modulus of 146 GPa. Each 1% of volume changes a by 0.31% and c by 0.38%.", "The integral of the spin density's size, which is 0.43 μB per atom, changes by −8.25% when squeezed and by +7.79% when stretched, so d ln m/d ln V is 4.01.", "The remaining notes are on the crystal's structure and ground state.", "Learned potentials relaxed some other structures of this formula and put them higher, and DFT didn't calculate them, so one may still be lower."]}, "run_times": {"this_property": ["r²SCAN relaxation in a fixed cell, 7 runs (8 atoms, 810 k-points, spin-polarised): from 8 s to 21 s (both of those: 3 steps) on 16 vCPUs, summing to 96 s."]}}